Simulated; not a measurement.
{"formula": "TlEuS2", "space_group": "R-3m", "property": "optical response and colour of a metal", "method": {"name": "r²SCAN+rVV10", "program": "dft", "known_error": "In our tests on 21 metals, its reflectance near 633 nm missed the measured one by 4 percentage points in the median, but by 19 to 28 in copper, TiN and AuAl₂, and in an earlier test by 38 in VN."}, "notes": ["The spectrum is that of independent particles, without local fields or spin–orbit coupling. The free electrons' damping isn't calculated, but taken as 0.1 eV. The transitions between bands are smeared by 0.1 eV, and their lifetimes, which would smooth peaks and dips, are left out.", "A reflectance is a flat surface's at normal incidence, and the colour is that of its mirror reflection in daylight. They and ε are means over polarisations. The film is free-standing and has that mean ε, and the sunlight is AM1.5G. The sphere is far smaller than the wavelength, and a value for a range is a mean over photon energy. The dip is the lowest clear local minimum from 390 to 750 nm, and its place is only rough.", "These are the figures of the magnetic order that is given, and can change much with that order. The plasma energy and colour can be far off if the moments are false. r²SCAN+rVV10 misplaces the f levels of Eu, so the transitions from or to them are unreliable.", "The lowest plasmon is taken as the first energy at which ε₁ rises through zero with an ε₂ under 2, or under 5 if that zero is sharp. The strongest peak of energy loss can lie far higher.", "The remaining notes are on the crystal's structure and ground state.", "r²SCAN can make the volume of a compound of divalent Eu 5% too small. It also binds trivalent Eu too weakly, by about 0.6 eV for each Eu atom beyond its usual error, in our test against measurement."], "caution": "The crystal's structure or ground state is in some doubt; see the notes after the results.", "values": {"unscreened_plasma_energy_of_free_electrons_eV": 1.14, "least_unscreened_plasma_energy_over_polarisations_eV": 0.62, "polarisation_of_plasmon_and_onset": "across c", "lowest_plasmon_eV": 1.22, "interband_onset_eV": null, "width_of_clear_window_above_plasmon_eV": 0.0, "reflectance_percent": {"450 nm": 20, "550 nm": 14, "633 nm": 13, "650 nm": 12}, "permittivity_at_633_nm": {"ε1": 4.2, "ε2": 1.3}, "dip_in_reflectance": {"wavelength_nm": 700, "reflectance_percent": 9}, "interband_ε2": {"0.5 eV": 36, "0.75 eV": 18, "1 eV": 8.2, "1.25 eV": 3.3, "1.5 eV": 3.5, "2 eV": 1.3, "3 eV": 0.66, "5 eV": 13}, "colour_CIELAB": {"L*": 45, "a*": 2, "b*": -10, "C*": 10}, "sunlight_absorbed_by_an_opaque_piece_percent": 74, "daylight_through_a_10_nm_film_percent": 85, "width_of_hyperbolic_range_eV": 0.0, "absorption_of_a_small_sphere_in_water_um2_per_um3": {"400 to 700 nm": 3.1, "700 to 1350 nm": 14}, "mean_interband_ε2_from_800_to_2500_nm": 11}, "structure": {"cell": {"a": 4.145, "c": 21.399}, "sites": [["Tl", "3a", 0, 0, 0], ["Eu", "3b", 0, 0, 0.5], ["S", "6c", 0, 0, 0.2362]], "relaxed_in": "r²SCAN+rVV10", "starting_structure": "a calculated one from the Materials Project"}, "ground_state": {"method": "r²SCAN+rVV10", "program": "dft", "energy_above_hull_meV_per_atom": 34, "magnetic_order": "antiferromagnetic"}, "notes_on_the_results": {"notes": ["The free electrons' plasma energy is 1.14 eV (1.3 across c and 0.6 along c). The plasmon is given for light polarised across c, where the crystal conducts best. That polarisation's ε₁ first rises through zero at 0.23 eV, but with an ε₂ of 30 that is too damped to count as a plasmon. The lowest zero that is sharp, or has little loss, is the plasmon at 1.22 eV. By axis, the lowest plasmons are: 1.22 eV (a zero at 0.23 eV is too damped) across c and none under 8 eV (a zero at 1.20 eV is too damped) along c.", "Up to 8 eV, the mean ε₂ of the transitions between bands has local peaks of 37 at 0.5 eV and 13 at 5.0 eV. For light polarised across c, the ε₂ of the transitions between bands is already over 1 at 0.3 eV, the lowest energy that is looked at, so no onset is given. But it falls under 1 higher up. Counting only energies below 5 eV, it stays there longest from 2.09 eV, and that stretch ends at 3.19 eV. It is over 1 at the plasmon, so no clear window, in which it would stay under 1, opens there.", "At 633 nm, depending on the polarisation, it reflects 11% across c and 16% along c, a contrast of 5 points.", "Between 0.5 and 5 eV, a small sphere of it in water absorbs with its most prominent peak at 1.12 eV, where its cross-section for each volume is 33 μm² per μm³ and ε is −2.8 + 2.5i for the polarisation that absorbs most. The sphere's plasmon needs ε₁ near −3.5 and a small ε₂.", "From 5.46 eV to 6.28 eV, ε₁ is negative for one polarisation and positive for another, and that is the widest of several such stretches. But to count as hyperbolic it has to be larger in size than ε₂ in both, and no such range is 0.05 eV wide. Within that stretch it comes nearest at 6.04 eV, where ε is 1.5 + 8.1i across c and −3.0 + 9.1i along c.", "The remaining notes are on the crystal's structure and ground state.", "Its Eu has a moment of about 6 μB, which marks it as trivalent, or nearly so. The real trivalent ion has no moment in its ground state, since its orbital moment, which is left out here, cancels its spin. r²SCAN+rVV10 also puts its one empty majority-spin 4f level at or just above the Fermi level, which closes any real gap or makes it far too narrow.", "r²SCAN puts europium's filled 4f states too high, which often closes a gap. In that functional the crystal's electrons nearly fill whole bands, so the real one may well be a semiconductor.", "r²SCAN+rVV10 can choose the wrong magnetic order in a metal."]}, "run_times": {"this_property": ["r²SCAN+rVV10 single point with independent-particle optics (8 atoms, 1,024 k-points, 83 empty bands, spin-polarised): 18 min on 16 vCPUs (AMD EPYC)."]}}